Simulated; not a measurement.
{"formula": "Ca3AuN", "space_group": "Pm-3m", "property": "electron–phonon coupling and superconductivity", "method": {"name": "An attempt at harmonic phonons and their coupling to the electrons by linear response in PBEsol, with spin–orbit coupling", "program": "dft", "known_error": "In our tests on 11 heavy superconductors it gave 0.4 to 3.4 times the measured transition temperatures, and typically 0.8 times."}, "notes": ["The second relaxation has no spin–orbit coupling.", "It's in PBEsol since we don't run r²SCAN's linear response with spin–orbit coupling."], "values": {"electron_phonon_coupling_lambda": null, "superconducting_temperature_K": null}, "structure": {"cell": {"a": 4.804}, "sites": [["Ca", "3c", 0, 0.5, 0.5], ["Au", "1a", 0, 0, 0], ["N", "1b", 0.5, 0.5, 0.5]], "relaxed_in": "r²SCAN", "starting_structure": "a measured one from the Crystallography Open Database"}, "ground_state": {"method": "r²SCAN", "program": "dft", "energy_above_hull_meV_per_atom": 34, "magnetic_order": "none"}, "notes_on_the_results": {"notes": ["No value is given. In PBEsol it has an imaginary harmonic phonon, of 5.2i meV at q = (0.5, 0.5, 0.5) in the reciprocal axes of the cell that is given. The crystal may distort, or be held by its atoms' own motion, or the functional may be wrong. Over the three modes of that frequency, Ca has 100% of the atoms' mean square displacement. Of the mean square motion between Ca and its nearest neighbours (N), nearly all is across the bonds. There were 2 runs, in which the phonons' mesh, the k-points and the Fermi surface's mesh stood for supercells of the following widths. At 14, 29 and 86 Å, some phonons came out imaginary between the calculated wavevectors. At 17, 33 and 99 Å, a calculated phonon was imaginary, at 5.2i meV. For the linear response, the crystal was first relaxed again in PBEsol, where its volume is 2.3% smaller.", "The remaining notes are on the crystal's structure and ground state.", "Spin–orbit coupling takes the ground state's density of states at the Fermi level from 0.49 to 0.38 per eV per atom."]}, "run_times": {"this_property": ["PBEsol single point, 2 runs (5 atoms): 6 s (5×5×5 k-mesh) and 9 s (864 k-points) on 4 vCPUs (Intel Xeon).", "PBEsol relaxation (5 atoms, 500 k-points, 4 steps): 11 s on 4 vCPUs (Intel Xeon).", "PBEsol+SOC DFPT electron–phonon coupling with its ground state, Boltzmann resistivity and Eliashberg equations, completed despite an imaginary phonon (5 atoms, 6×6×6 k-mesh, 3×3×3 q-mesh, 18×18×18 fine k- and q-mesh): 9.3 min on 60 vCPUs (Intel Xeon).", "PBEsol+SOC DFPT electron–phonon coupling with its ground state, Boltzmann resistivity and Eliashberg equations, stopped early after an imaginary phonon (5 atoms, 256 k-points, 32-point q-mesh): 76 s on 60 vCPUs (Intel Xeon).", "Together these used 11 vCPU-hours."]}}